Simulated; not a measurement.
{"formula": "YCuTe2", "space_group": "P3m1", "property": "lattice thermal conductivity", "of": {"temperature_K": 300}, "method": {"name": "the phonons' Boltzmann equation with three-phonon, four-phonon and isotope scattering, and wave-like tunnelling between branches, on forces from r²SCAN+rVV10", "program": "The DFT code, phono3py 4.13 and FourPhonon 1.3, with our own scripts for the force constants", "known_error": "In our test of r²SCAN near 300 K on 44 crystals that are bonded in three dimensions, it lay typically 13% above single crystals' measured values and 50% above polycrystals', and one in ten was off by a factor of 2."}, "notes": ["The crystal is taken as perfectly ordered, and any mixing of its elements on one kind of site, as in a solid solution, would usually lower the conductivity, and greatly if their masses differ widely.", "The conductivity is a mean over directions, for the perfect lattice as it is at 0 K, whether or not that survives to this temperature.", "The force constants were fitted to the forces in 150 randomly displaced supercells, with Born charges found by perturbation theory with r²SCAN.", "The strongest bonds set the cubic forces' share, which says little of a loosely held atom.", "The carriers' medians are weighted by the heat that each mode carries, and that of the free path needn't be the product of the other two. These medians follow whichever modes still carry the heat, so more scattering can raise them.", "Branches are counted from the lowest at each wavevector.", "The phonons' mesh has 3,971 wavevectors, and a listed mode's share of the heat is that of all its equivalent wavevectors together. The modes nearest Γ also stand for the longer waves that the mesh misses, so their shares, and those of the lowest frequencies, depend on the mesh.", "Tunnelling between branches is in the conductivity, and is left out of the shares of the heat and of the medians.", "An element's sites are numbered in the order in which the structure lists them.", "Wavevectors q are in the reciprocal axes of the conventional cell.", "The values leave out spin–orbit coupling.", "The remaining notes are on the crystal's structure and ground state.", "r²SCAN+rVV10 puts Cu's and Ag's filled d levels too high, so such a compound's gap is typically 0.6 to 1.1 eV too narrow, and can close.", "With spin–orbit coupling a gap in r²SCAN+rVV10 is usually too narrow, so it needn't be nearer the real one than the gap without."], "caution": "The crystal's structure or ground state is in some doubt; see the notes after the results.", "structure": {"cell": {"a": 4.323, "c": 6.856}, "sites": [["Y", "1a", 0, 0, 0], ["Cu", "1b", "1/3", "2/3", 0.3732], ["Te", "1b", "1/3", "2/3", 0.7523], ["Te", "1c", "2/3", "1/3", 0.2771]], "relaxed_in": "r²SCAN+rVV10", "starting_structure": "a calculated one from the Open Quantum Materials Database"}, "values": {"conductivity_W_per_m_K": 4.2, "conductivity_by_axis_W_per_m_K": {"a": 4.6, "b": 4.6, "c": 3.4}, "isotopically_pure_conductivity_W_per_m_K": 4.2, "conductivity_in_100_nm_grains_W_per_m_K": 2.5, "conductivity_by_axis_within_one_100_nm_grain_W_per_m_K": {"a": 2.9, "b": 2.9, "c": 1.8}, "frequency_below_which_heat_is_carried_in_100_nm_grains_cm-1": {"50%": 47, "90%": 93}, "percent_of_heat_by_the_lowest_three_branches_in_100_nm_grains": 84, "lattice_thermal_diffusivity_mm2_per_s": 2.9, "isochoric_heat_capacity_MJ_per_m3_K": 1.45, "heat_carriers": {"median_free_path_nm": 53, "median_speed_km_per_s": 1.9, "median_lifetime_ps": 25, "percent_of_heat_capacity_that_carries_half_the_heat": 1.3}, "frequency_below_which_heat_is_carried_cm-1": {"50%": 37, "90%": 73}, "percent_of_heat_by_frequency_cm-1": {"0 to 10": 5, "10 to 20": 17, "20 to 30": 15, "30 to 40": 18, "40 to 50": 15, "50 to 60": 12, "60 to 70": 6, "70 to 80": 3, "80 to 90": 2, "90 to 100": 2, "over 100": 4}, "percent_of_heat_by_branch": {"1": 33, "2": 32, "3": 25, "4": 2, "5": 4, "6": 2, "7 to 12": 3}, "modes_that_carry_the_most_heat": [{"branch": 1, "at": "q = (1/19, 0, 0)", "equivalent_wavevectors": 6, "frequency_cm-1": 9, "speed_km_per_s": 2.0, "lifetime_ps": 310, "percent_of_heat": 3.1}, {"branch": 3, "at": "q = (1/19, 0, 0)", "equivalent_wavevectors": 6, "frequency_cm-1": 19, "speed_km_per_s": 4.0, "lifetime_ps": 60, "percent_of_heat": 2.5}, {"branch": 2, "at": "q = (1/19, 0, 0)", "equivalent_wavevectors": 6, "frequency_cm-1": 10, "speed_km_per_s": 2.2, "lifetime_ps": 190, "percent_of_heat": 2.4}, {"branch": 1, "at": "q = (1/19, 0, 1/11)", "equivalent_wavevectors": 6, "frequency_cm-1": 11, "speed_km_per_s": 1.7, "lifetime_ps": 350, "percent_of_heat": 2.2}, {"branch": 3, "at": "q = (0, 1/19, 1/11)", "equivalent_wavevectors": 6, "frequency_cm-1": 23, "speed_km_per_s": 3.6, "lifetime_ps": 79, "percent_of_heat": 2.2}, {"branch": 3, "at": "q = (1/19, 0, 1/11)", "equivalent_wavevectors": 6, "frequency_cm-1": 26, "speed_km_per_s": 3.8, "lifetime_ps": 48, "percent_of_heat": 1.5}, {"branch": 3, "at": "q = (0, 0, 1/11)", "equivalent_wavevectors": 2, "frequency_cm-1": 18, "speed_km_per_s": 4.0, "lifetime_ps": 110, "percent_of_heat": 1.5}, {"branch": 2, "at": "q = (1/19, 0, 1/11)", "equivalent_wavevectors": 6, "frequency_cm-1": 14, "speed_km_per_s": 2.3, "lifetime_ps": 130, "percent_of_heat": 1.5}], "heat_capacity_weighted_anharmonic_linewidth_percent_of_frequency": 1.8, "cubic_forces_at_classical_thermal_displacements_percent_of_harmonic": 22, "four_phonon_percent_of_heat_carrying_phonons_scattering": 11, "tunnelling_percent_of_conductivity": 2}, "ground_state": {"method": "r²SCAN+rVV10", "program": "dft", "energy_above_hull_meV_per_atom": 29, "magnetic_order": "none"}, "notes_on_the_results": {"notes": ["The conductivity would be 13% higher without four-phonon scattering, and 1% lower in the relaxation-time approximation.", "Our own correction for the longest sound waves, which phono3py's mesh samples poorly, gives 9% of the conductivity.", "The grains' walls are taken to scatter every phonon. The conductivity in grains includes 0.08 W/(m K) of tunnelling, which was calculated again with the walls' scattering added to the modes' widths. The values by axis within one grain include tunnelling.", "By the fitted force constants, the lowest optical mode at Γ is 70 cm⁻¹, moving the atoms mostly perpendicular to c, with 59% of its kinetic energy on Te (36% on Te1 and 24% on Te2), 30% on Cu and 11% on Y; and the lowest mode of the waves that double the cell, at A, is 31 cm⁻¹, moving the atoms mostly perpendicular to c, with 61% of its kinetic energy on Te (31% on Te2 and 30% on Te1), 22% on Y and 18% on Cu. Under 40 cm⁻¹ the fit can be off by tens of cm⁻¹, and can hide a weak instability. A mode can be low because its atoms are heavy, so these shares needn't show which atom is held most loosely.", "A separate calculation of its harmonic spectrum, by frozen waves, found no imaginary mode at its own wavevectors.", "The remaining notes are on the crystal's structure and ground state.", "Another structure of this formula, one from the Materials Project in space group P2/m, lies 7 meV per atom below the crystal."]}, "run_times": {"this_property": ["Drawing of randomly displaced supercells: 1 s on 4 vCPUs (AMD EPYC).", "r²SCAN+rVV10 single point, 70 runs: from 8 s (24 atoms, 12 k-points) to 24 s (32 atoms, 3×3×3 k-mesh) on 16 vCPUs (AMD EPYC), summing to 14 min.", "r²SCAN+rVV10 single point, 84 runs: from 8 s (16 atoms, 2×2×2 k-mesh) to 24 s (28 atoms, 8 k-points) on 4 vCPUs (AMD EPYC), summing to 24 min.", "r²SCAN DFPT permittivity and Born charges with their ground state (4 atoms, 196 k-points, 700-point k-mesh for the density and further k-points of its own for the field's response): 65 s on 4 vCPUs (AMD EPYC).", "phono3py and FourPhonon, phonon Boltzmann transport with three-phonon scattering and randomly sampled four-phonon processes, after a fit of force constants to given forces (4 atoms, 3,971 three-phonon q-points): 5.5 min on 16 vCPUs (AMD EPYC).", "Together these used 6.7 vCPU-hours."]}}